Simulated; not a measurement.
{"formula": "PdSnSe4", "space_group": "C2/m", "property": "relaxed structure and formation energy", "method": {"name": "r²SCAN+rVV10", "program": "dft", "known_error": "On layered crystals in our tests, it missed measured formation enthalpies by 0.08 eV per atom and volumes by 1.9% on average. Its competing phases and elements may have used any of our builds. Put on one zero, their energies agreed within 0.13 meV per atom in nine of ten, but about one magnetic run in fifty ended in another state."}, "notes": ["The values with spin–orbit coupling rest on a further run, with no atom moved. All the others leave it out.", "The hull is built from a list of measured and predicted phases of these elements, in the same method. Most of those were relaxed by a learned potential and then loosely by DFT, which in a few left the potential's cell as it was.", "In our tests the cohesive energies of 22 transition metals missed by 0.4 eV per atom on average, and a compound carries its elements' errors in proportion.", "A label such as Se1 counts that element's sites, in the structure's order.", "The formation energy is relative to fcc Pd (ferromagnetic in r²SCAN+rVV10, unlike the real metal; the moments lower that metal by about 10 meV per Pd atom), grey Sn and trigonal Se."], "caution": "Some of these results are doubtful; see the notes after them.", "structure": {"cell": {"a": 11.631, "b": 3.782, "c": 6.48, "beta": 100.63}, "sites": [["Pd", "2a", 0, 0, 0], ["Sn", "2d", 0, 0.5, 0.5], ["Se", "4i", 0.1317, 0, 0.3571], ["Se", "4i", 0.3784, 0, 0.1062]], "relaxed_in": "r²SCAN+rVV10", "before_relaxation": {"source": "a calculated one from the Open Quantum Materials Database", "space_group": "P-1", "cell": {"a": 3.845, "b": 6.155, "c": 6.579, "alpha": 80.8, "beta": 90, "gamma": 73.67}, "sites": [["Pd", "1a", 0, 0, 0], ["Sn", "1f", 0.5, 0, 0.5], ["Se", "2i", 0.1167, 0.7399, 0.3515], ["Se", "2i", 0.3928, 0.2385, 0.1097]]}}, "values": {"formation_energy_eV_per_atom": -0.387, "energy_above_hull_meV_per_atom": 0, "cohesive_energy_eV_per_atom": 3.51, "band_gap_eV": 0.13, "gap_is_direct": false, "least_direct_gap_eV": 0.66, "density_g_per_cm3": 6.41, "volume_Å3_per_atom": 23.35, "magnetic_order": "none", "formation_energy_with_spin_orbit_eV_per_atom": -0.384, "band_gap_with_spin_orbit_eV": 0.08, "least_direct_gap_with_spin_orbit_eV": 0.6, "dimensions_of_bonding": 2, "is_polar": false, "nearest_neighbours_Å": {"Pd–Se": 2.53, "Sn–Se": 2.68}, "neighbours": {"Pd": "6 Se at 2.53 Å [PdSe₆ octahedron, angles 83 to 97°]", "Sn": "6 Se (2 at 2.68 and 4 at 2.70 Å) [SnSe₆ octahedron, angles 85 to 95°]", "Se1": "1 Pd at 2.53 Å and 2 Sn at 2.70 Å", "Se2": "2 Pd at 2.53 Å and 1 Sn at 2.68 Å"}, "shortest_distances_of_other_pairs_Å": {"Pd–Sn": 3.75, "Pd–Pd": 3.78, "Sn–Sn": 3.78}, "lowest_mixture_of_other_formulas": [{"formula": "PdSe2", "space_group": "P-3m1", "share_of_atoms": 0.5, "formation_energy_eV_per_atom": -0.323, "structure_is_by_analogy": true}, {"formula": "SnSe2", "space_group": "P-3m1", "share_of_atoms": 0.5, "formation_energy_eV_per_atom": -0.443, "structure_is_from": "the Materials Project"}], "energy_above_that_mixture_meV_per_atom": -4}, "notes_on_the_results": {"notes": ["DFT reaches this structure both by itself and after a learned potential has taken the relaxation's first steps. No distortion of lower symmetry was looked for, except any that an order of spins or orbitals brings, so the crystal may be unstable against one.", "With a gap as narrow as this crystal's, r²SCAN+rVV10 can put the wrong valley lowest, as it does in Ge.", "The crystal's relaxation began in space group P-1 with 6 atoms in the primitive cell, and ended within 0.03 Å of the higher symmetry of space group C2/m.", "Through its 6 Se, Pd shares edges with 2 Pd and 4 Sn. Through its 6 Se, Sn shares edges with 4 Pd and 2 Sn.", "The strongest bonds, judged by their lengths, form layers, and the shortest contact between those is Se–Se at 3.55 Å.", "The PdSe₂ in the mixture lies 9 meV per atom below a measured form, which is in space group Pbca (COD 1539273).", "No other structure of this formula was found to lie lower.", "No moments survive from a start with parallel spins.", "The band gap is indirect, from Γ to a point near k = (0.75, 0.25, 0.15). The least direct gap lies at Γ. Here k is in the reciprocal axes of the conventional cell.", "In r²SCAN+rVV10, a gap as narrow as this crystal's is often half the real one, or less."]}, "run_times": {"relaxation_and_ground_state": ["The learned potential PET-MAD, first guess at the structure, which DFT may not use (6 atoms): 12 s on 4 vCPUs (Intel Xeon).", "r²SCAN+rVV10 single point, 5 runs (6 atoms): from 11 s (84 k-points, light settings) to 18 s (84 k-points, spin-polarised, light settings) on 4 vCPUs (AMD EPYC), summing to 74 s.", "r²SCAN+rVV10 single point, 2 runs (6 atoms, 360 k-points): 9 to 10 s each on 16 vCPUs (AMD EPYC).", "r²SCAN+rVV10 relaxation, 4 runs (6 atoms): from 9 s (72 k-points, 5 steps) to 19 s (300 k-points, 6 steps) on 16 vCPUs (AMD EPYC), summing to 49 s.", "r²SCAN+rVV10 single point with band energies (6 atoms, 160 k-points, bands at 470 k-points): 14 s on 16 vCPUs (AMD EPYC).", "r²SCAN+rVV10 single point with band energies, 2 runs (6 atoms, 160 k-points): 19 s (bands at 45 k-points) and 25 s (bands at 38 k-points) on 4 vCPUs.", "r²SCAN+rVV10+SOC single point with band energies (6 atoms, 84 k-points, bands at 15 k-points): 13 s on 16 vCPUs (AMD EPYC).", "Together these used 34 vCPU-minutes."]}}